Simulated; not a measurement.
{"formula": "ScMgPdZn", "space_group": "F-43m", "property": "optical response and colour of a metal", "method": {"name": "r²SCAN", "program": "dft", "known_error": "In our tests on 21 metals, its reflectance near 633 nm missed the measured one by 4 percentage points in the median, but by 19 to 28 in copper, TiN and AuAl₂, and in an earlier test by 38 in VN."}, "notes": ["The spectrum is that of independent particles, without local fields or spin–orbit coupling. The free electrons' damping isn't calculated, but taken as 0.1 eV. The transitions between bands are smeared by 0.1 eV, and their lifetimes, which would smooth peaks and dips, are left out.", "A reflectance is a flat surface's at normal incidence, and the colour is that of its mirror reflection in daylight. They and ε are means over polarisations. The film is free-standing and has that mean ε, and the sunlight is AM1.5G. The sphere is far smaller than the wavelength, and a value for a range is a mean over photon energy. The dip is the lowest clear local minimum from 390 to 750 nm, and its place is only rough.", "The lowest plasmon is taken as the first energy at which ε₁ rises through zero with an ε₂ under 2, or under 5 if that zero is sharp. The strongest peak of energy loss can lie far higher. Over 8 eV ε₁ often grazes zero, so the plasmon can be many eV wide, and another zero could have counted. Its energy hasn't been tested against measurement."], "structure": {"cell": {"a": 6.503}, "sites": [["Sc", "4a", 0, 0, 0], ["Mg", "4b", 0.5, 0.5, 0.5], ["Pd", "4c", 0.25, 0.25, 0.25], ["Zn", "4d", 0.75, 0.75, 0.75]], "relaxed_in": "r²SCAN", "starting_structure": "a calculated one from the Open Quantum Materials Database"}, "values": {"unscreened_plasma_energy_of_free_electrons_eV": 5.89, "lowest_plasmon_eV": 12.49, "interband_onset_eV": null, "reflectance_percent": {"450 nm": 36, "550 nm": 42, "633 nm": 60, "650 nm": 66}, "permittivity_at_633_nm": {"ε1": -5.2, "ε2": 5.3}, "dip_in_reflectance": {"wavelength_nm": 430, "reflectance_percent": 34}, "interband_ε2": {"0.5 eV": 95, "0.75 eV": 52, "1 eV": 20, "1.25 eV": 9.9, "1.5 eV": 7.1, "2 eV": 5.0, "3 eV": 8.1, "5 eV": 8.6}, "plasmonic_quality_−ε1/ε2_at_633_nm": 1.0, "colour_CIELAB": {"L*": 73, "a*": 7, "b*": 9, "C*": 12}, "sunlight_absorbed_by_an_opaque_piece_percent": 32, "daylight_through_a_10_nm_film_percent": 50, "absorption_of_a_small_sphere_in_water_um2_per_um3": {"400 to 700 nm": 30, "700 to 1350 nm": 4.0}, "mean_interband_ε2_from_800_to_2500_nm": 32}, "ground_state": {"method": "r²SCAN", "program": "dft", "energy_above_hull_meV_per_atom": 18, "magnetic_order": "none"}, "notes_on_the_results": {"notes": ["The mean ε₁ first rises through zero at 2.73 eV, but with an ε₂ of 7.2 that is too damped to count as a plasmon. The lowest zero that is sharp, or has little loss, is the plasmon at 12.49 eV.", "Up to 8 eV, the mean ε₂ of the transitions between bands has local peaks of 103 at 0.4 eV, 9.3 at 3.6 eV, 12 at 5.2 eV and 3.6 at 7.7 eV. It is already over 1 at 0.3 eV, the lowest energy that is looked at, so no onset is given. A clear window, in which it stays under 1 just above the plasmon, is looked for only where the plasmon lies under 5 eV.", "Between 0.5 and 5 eV, a small sphere of it in water absorbs with its most prominent peak at 4.76 eV, where its cross-section for each volume is 56 μm² per μm³ and ε is 0.04 + 7.4i. The sphere's plasmon needs ε₁ near −3.5 and a small ε₂."]}, "run_times": {"this_property": ["r²SCAN single point with independent-particle optics (4 atoms, 1,024 k-points, 59 bands, k·p interpolation between the k-points): 22 s on 4 vCPUs (AMD EPYC)."]}}